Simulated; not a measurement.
{"formula": "Mn3Co", "space_group": "Cmcm", "property": "phonon-limited electrical resistivity", "method": {"name": "An attempt at harmonic phonons and their coupling to each spin's electrons by linear response in PBEsol, without spin–orbit coupling", "program": "dft", "known_error": "It leaves out magnons and disorder of the spins, and in our tests it gave 0.24 to 0.79 times the measured resistivities of seven magnets that are ordered at 300 K, and Fe's current a polarisation of 21%, against 77% measured in a film (arXiv:2412.20531)."}, "notes": ["It's in PBEsol since we don't run r²SCAN's linear response on magnets.", "The remaining notes are on the crystal's structure and ground state.", "r²SCAN puts the magnetic metals Cr, Fe and Co too low in energy beside many of their compounds, so one that has been made can seem unstable, most of all where that element is among its competing phases.", "A non-collinear magnetic order, of which none was calculated, may be lower.", "r²SCAN can give a metal moments that are too large, or that the real one lacks, and can choose the wrong order.", "r²SCAN's large moments on Mn made several metals' volumes over 5% too large in our tests."], "values": {"resistivity_300K_microohm_cm": null}, "structure": {"cell": {"a": 5.593, "b": 8.612, "c": 4.277}, "sites": [["Mn", "4c", 0, 0.147, 0.25], ["Mn", "8g", 0.2479, 0.3882, 0.25], ["Co", "4c", 0, 0.6324, 0.25]], "relaxed_in": "r²SCAN", "starting_structure": "a calculated one from the Materials Project"}, "ground_state": {"method": "r²SCAN", "program": "dft", "energy_above_hull_meV_per_atom": 64, "magnetic_order": "ferrimagnetic"}, "notes_on_the_results": {"notes": ["No value is given. PBEsol loses its moments, so the response would be of another state than the ground state's. Either state may be the real one.", "The remaining notes are on the crystal's structure and ground state.", "The crystal's relaxation began in space group P6_3/mmc with 8 atoms in the primitive cell, and didn't keep that symmetry."]}, "run_times": {"this_property": ["PBEsol single point, 2 runs (8 atoms, spin-polarised): 10 s (90 k-points) and 44 s (1,100 k-points) on 4 vCPUs (Intel Xeon).", "PBEsol relaxation, 2 runs (8 atoms): 21 s (1,100 k-points, 6 steps) and 23 s (360 k-points, spin-polarised, 12 steps) on 16 vCPUs (Intel Xeon).", "PBEsol relaxation (8 atoms, 504 k-points, 7 steps): 29 s on 4 vCPUs (Intel Xeon).", "Together these used 17 vCPU-minutes."]}}